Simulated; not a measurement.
{"formula": "NaScNb(PO4)3", "space_group": "R3c", "property": "refractive index and optical absorption", "method": {"name": "r²SCAN by independent particles, moved to HSE06's gap, without excitons, local fields, phonons or spin–orbit coupling", "program": "dft", "known_error": "In our tests on 54 crystals with direct gaps over 1.2 eV, it missed the refractive index measured below the gap by 3% on average, while Abbe numbers were about a quarter too high, and absorption near the edge was often only half the measured."}, "notes": ["The onsets share the error of HSE06's gap. In our tests on 35 oxides of early transition metals to which it gave over 4 eV, HSE06's gap was always wider than the measured one, mostly an edge of absorption, by 1.0 eV on average.", "The remaining notes are on the crystal's structure and ground state.", "In a wide-gap oxide of Ti, V, Nb, Ta, Mo or W, the gap in r²SCAN is typically 0 to 15% below the measured edge of absorption, by our tests."], "values": {"refractive_index_at_long_wavelengths": 1.74, "electronic_permittivity": 3.03, "refractive_index_at_589_nm": 1.78, "refractive_index_at_589_nm_by_polarisation": {"across c": 1.77, "along c": 1.79}, "birefringence_at_long_wavelengths": 0.013, "birefringence_at_589_nm": 0.012, "abbe_number": 26, "onset_of_direct_absorption_at_1_per_μm_eV": 4.34, "onset_above_band_gap_eV": 0.16, "onset_of_direct_absorption_at_10_per_μm_eV": 4.56, "direct_absorption_at_589_nm_per_μm": 0, "efficiency_of_an_ideal_solar_cell_0.5_μm_thick_by_direct_absorption_percent": 0.0}, "structure": {"cell": {"a": 8.752, "c": 22.161}, "sites": [["Na", "6a", 0, 0, 0.0014], ["Sc", "6a", 0, 0, 0.1411], ["Nb", "6a", 0, 0, 0.3532], ["P", "18b", -0.0045, 0.2878, 0.2462], ["O", "18b", 0.0035, 0.1948, 0.1907], ["O", "18b", 0.034, 0.1903, 0.9114], ["O", "18b", 0.1522, 0.4716, 0.25], ["O", "18b", 0.1586, 0.4704, 0.9705]], "relaxed_in": "r²SCAN", "starting_structure": "a calculated one from the Materials Project"}, "ground_state": {"method": "r²SCAN", "program": "dft", "energy_above_hull_meV_per_atom": 7, "magnetic_order": "none"}, "notes_on_the_results": {"notes": ["Every transition is moved up by 1.10 eV, which makes the least direct gap 4.18 eV, as in HSE06. That is also its band gap.", "The transition across r²SCAN's least direct gap, at Γ, is forbidden or nearly so: its Kane energy 2|p|²/m is under 0.01 eV. The first transition at that point whose mean Kane energy is 1 eV or more lies 1.20 eV higher.", "The polarisations' onsets lie close together: their spread, from where one reaches 1 per μm to where all do, is 0.04 eV.", "Up to 11 eV, the mean ε₂, smoothed by 0.1 eV, has peaks of 3.3 at 5.3 eV, 1.5 at 6.6 eV, 2.1 at 7.7 eV and 2.3 at 9.7 eV."]}, "run_times": {"this_property": ["HSE06 single point with band energies (36 atoms, 16 k-points, bands at 3 k-points): 45 s on 16 vCPUs (AMD EPYC).", "r²SCAN single point with independent-particle optics (36 atoms, 50 k-points, 246 bands, k·p interpolation between the k-points): 96 s on 4 vCPUs (AMD EPYC).", "r²SCAN single point with independent-particle optics (36 atoms, 50 k-points, 1 k-point for the optics, 76 empty bands): 40 s on 4 vCPUs (AMD EPYC).", "Together these used 21 vCPU-minutes."]}}